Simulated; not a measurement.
{"formula": "W", "space_group": "Im-3m", "property": "Bader charges", "method": {"name": "r²SCAN, with Bader's analysis of the density", "program": "our DFT code", "known_error": "In our tests on over 100 crystals, our DFT code's and VASP's mean charges of an element differed by 0.01 e in the median, and by about 0.3 e at most, in perchlorates, where our DFT code's match a calculation with all the electrons."}, "notes": ["A Bader charge is not an oxidation state: in a salt it's usually smaller, and in an alloy it also counts how the atoms share the space.", "Our own script averages the atoms' charges, and gives any maximum of the density on a bond between two like atoms of a non-metal or metalloid to those atoms.", "Electrons between the atoms, as in an electride, count as an atom's unless the density has a maximum there.", "The values leave out spin–orbit coupling."], "structure": {"cell": {"a": 3.169}, "sites": [["W", "2a", 0, 0, 0]], "relaxed_in": "r²SCAN", "starting_structure": "a measured one from the Crystallography Open Database"}, "values": {"mean_charges_e": {"W": 0.0}, "mean_basin_volumes_Å3": {"W": 15.9}}, "ground_state": {"method": "r²SCAN", "program": "our DFT code", "energy_above_hull_meV_per_atom": 0, "magnetic_order": "none"}, "run_times": {"this_property": ["Our DFT code, r²SCAN single point with Bader charges (1 atom, 24×24×24 k-mesh): 3 s on 4 vCPUs (AMD EPYC)."]}}